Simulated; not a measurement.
{"step": "SiF2I* → SiF2* + I*", "face": "NbSi₂(10-12)", "about": "Part of a network of reactions for the thermal atomic layer deposition of NbSi2 on itself. The slab was cut from the crystal at rev-vdW-DF2's lattice (a = 4.810, c = 6.607 Å), and is 7.6 Å thick, with its lowest 52% of atoms held and Si outermost. In rev-vdW-DF2 it had the lowest surface energy, by only 1 to 3%, of 24 endings of 6 low-index faces that aren't polar, each in its smallest cell, at chemical potentials midway between those of the film's equilibria with its two neighbouring solids. In rev-vdW-DF2's tests of this slab with Cl, CO and an adatom, a finer k-mesh than the energies' moved an energy of adsorption by up to 0.006 eV (0.5%), a wider cell (where the site was the same) by 0.01 eV (1.0%), and more held layers by 0.03 eV (2.5%), where the percentages are of those energies' mean size.", "method": "Plane-wave PAW DFT in our DFT code. rev-vdW-DF2 made the structures and vibrations, from starts that learned potentials proposed, and r²SCAN+rVV10, optB88-vdW and RPBE are single points on those structures. optB88-vdW is close kin to rev-vdW-DF2, so their agreement shows little, and RPBE has no dispersion, so it binds large fragments too weakly. A star marks what is adsorbed. Each fragment is alone in its cell on a clean face, where a film that grows is crowded and rough. Energies are electronic, with no zero-point energy unless they say so. The slab is Nb27Si60, with its lowest 45 atoms held, in a cell of 1.53 nm² by 22.5 Å, with a dipole correction. Its k-mesh is 2×2 shifted for structures and 3×3 shifted for energies, which are extrapolated from a Gaussian smearing of 0.2 eV. Each energy had a search for lower electronic states. rev-vdW-DF2's also tested for a magnet, and the other methods have spin only where it found one. Wavenumbers are with the slab held still, so by the reduced mass the stretch of a bond to one of its atoms is too low, by up to about half where that atom is much the lighter. Reactants and products are each at their lowest found, and apart, from runs that aren't among those timed here. Atoms count as bonded within 1.22 times the sum of their covalent radii plus 0.1 Å, and hollows of different stacking aren't told apart.", "search": "The learned potential PET-MAD began 18 scans and 40 guesses with the bonds half made, and refined the lowest, which it also tried at 24 other places. Another learned potential climbed from 32 copies of the lowest tops. DFT tried 2 of the lowest paths, and a lower one may exist. Moves between sites and conformers are taken to be faster than the step. One calculator jumped between all these structures, which is the likely cause of any warning on its trajectory's energy.", "known_errors": ["Against 15 barriers of small molecules on Ru, Rh, Ir and NiAl, derived from measurements (three are those of functionals that match molecular beams, one of them RPBE), the mean absolute error was 0.41 eV (46% of the mean size) in rev-vdW-DF2, 0.50 (55%) in r²SCAN+rVV10, 0.35 (39%) in optB88-vdW and 0.16 (18%) in RPBE. On average rev-vdW-DF2 put the 7 from the gas 0.56 eV (77%) too low, the 5 splittings on the surface 0.29 eV (31%) too low and the 3 recombinations 0.28 eV (22%) too high. In rev-vdW-DF2, 29 differences between them of over 0.2 eV (0.87 on average) were 58% off, and 86% had the right sign. So rev-vdW-DF2 missed our pass mark (0.2 eV and 25%, with differences under 50% off and 85% right in sign). RPBE met it. Trends between faces are barely tested. No measured case had a halogen, a precursor or a large ligand, or was on Mo or a silicide.", "A random 162 steps were searched again on PET-MAD alone, about three times as hard and from another seed. In rev-vdW-DF2 its top was over 0.1 eV lower (about 14% of a typical barrier) in 24, and that much higher in 11. Only 10 of the lower ones were converged saddles that lead to the products, and those were at most 0.5 eV lower.", "As a test of the program alone, VASP made r²SCAN+rVV10 single points on the same structures for 1099 steps of smaller fragments without spin. Its barriers differed from our DFT code's by a mean 0.004 eV (0.6% of their mean size), and by at most 0.03."], "outcome": "The top is a saddle that was converged on DFT's forces, with a negative curvature along its mode. DFT relaxations from its two sides gave the structures before and after it. Those could stop at 0.05 eV/Å, so either may be a shelf and no true minimum.", "top_above_the_reactants_eV": {"rev-vdW-DF2": 0.13, "r²SCAN+rVV10": 0.12, "optB88-vdW": 0.13, "RPBE": 0.13, "range": "0.01 eV, 8% of their mean size (0.01 eV without RPBE)"}, "reaction_energy_eV": {"rev-vdW-DF2": -0.35, "r²SCAN+rVV10": -0.44, "optB88-vdW": -0.33, "RPBE": -0.4, "range": "0.11 eV, 29% of their mean size (0.11 eV without RPBE)", "signs": "agree"}, "rates": {"about": "By transition-state theory, at kT/h over the highest in free energy of the top and the two sides, with no tunnelling, diffusion or count of equivalent paths. Where two fragments meet, a constant is per site, and is to be multiplied by both coverages. The adsorbate's atoms vibrate harmonically on a rigid slab, with imaginary modes and those under 50 cm⁻¹ raised to that, which understates the entropy of what is loosely bound.", "°C": [200, 300, 400], "forward": {"rev-vdW-DF2_zero_point_change_to_the_top_eV": -0.01, "rev-vdW-DF2_prefactor_over_the_top_at_300_°C_per_s": "4.7e+12", "log10_rate_constant_per_s": {"rev-vdW-DF2": [11.4, 11.6, 11.8], "r²SCAN+rVV10": [11.4, 11.7, 11.8], "optB88-vdW": [11.3, 11.6, 11.7], "RPBE": [11.4, 11.6, 11.8], "range": [0.1, 0.1, 0.1], "range_without_RPBE": [0.1, 0.1, 0.1]}}, "backward": {"rev-vdW-DF2_zero_point_change_to_the_top_eV": -0.01, "rev-vdW-DF2_prefactor_over_the_top_at_300_°C_per_s": "3.0e+12", "log10_rate_constant_per_s": {"rev-vdW-DF2": [7.4, 8.3, 8.9], "r²SCAN+rVV10": [6.6, 7.6, 8.3], "optB88-vdW": [7.6, 8.5, 9.1], "RPBE": [6.9, 7.9, 8.6], "range": [1.0, 0.9, 0.8], "range_without_RPBE": [1.0, 0.9, 0.8]}}}, "in_rev-vdW-DF2": {"apart": {"SiF2I*": "Si to 1 Nb; I to 1 Nb and 1 Si", "SiF2*": "Si to 1 Nb and 1 Si", "I*": "I to 1 Nb and 1 Si"}, "along_the_path": {"before": {"eV_against_the_top_on_the_structures_mesh": -0.12, "parting_Si2–I4_Å": 2.73, "bonded": "Si to 1 Nb; I to 1 Nb and 1 Si"}, "top": {"eV_against_the_top_on_the_structures_mesh": 0.0, "parting_Si2–I4_Å": 3.67, "bonded": "Si to 1 Nb and 1 Si; I to 1 Nb and 1 Si"}, "after": {"eV_against_the_top_on_the_structures_mesh": 0.0, "parting_Si2–I4_Å": 4.02, "bonded": "Si to 1 Nb and 1 Si; I to 1 Nb and 1 Si"}}, "at_the_top": {"bonds_to_the_slab_Å": {"Si2–Nb(s)": [2.49], "Si2–Si(s)": [2.88], "I4–Si(s)": [2.71], "I4–Nb(s)": [3.05]}, "own_bonds_Å": {"F1–Si2": 1.61, "Si2–F3": 1.61}, "bader_charge_e": -0.52, "bader_charges_e": {"F1": -0.86, "Si2": 1.58, "F3": -0.86, "I4": -0.39}, "work_function_eV": {"clean": 4.98, "with_it": 5.13}, "d_band_centre_of_the_bonded_atoms_when_clean_eV": 0.62, "largest_move_of_a_slab_atom_Å": 0.18, "wavenumbers_cm-1": "17i 33 41 53 60 97 163 190 229 365 818 840", "structure_Å": "F1 0.00 0.00 2.76; Si2 -0.99 -0.74 1.73; F3 -1.65 -1.84 2.71; I4 -3.52 1.92 1.75; Nb(s) -1.17 -0.53 -0.74; Si(s) 0.38 -2.49 -0.10; Nb(s) -2.59 2.40 -1.11; Si(s) -5.03 1.29 -0.41"}}, "run_times": ["a search for a fragment's poses with the learned potential PET-MAD (91 atoms): 407 s on 16 vCPUs (AMD EPYC).", "a search for a step's saddles with the learned potential PET-MAD (91 atoms): 823 s on 16 vCPUs (AMD EPYC).", "rev-vdW-DF2 search for a saddle and its ends in our DFT code, with the learned potential PET-MAD choosing the steps, 2 runs (91 atoms): 201 to 286 s each on 16 vCPUs (AMD EPYC).", "rev-vdW-DF2 relaxation of a slab in our DFT code (87 atoms): 33 s on 16 vCPUs (AMD EPYC).", "rev-vdW-DF2 single point on a slab in our DFT code, with a search for lower electronic states, 3 runs (87 to 91 atoms): 16 to 471 s each on 16 vCPUs (AMD EPYC, Intel Xeon).", "r²SCAN+rVV10 single point on a slab in our DFT code, with a search for lower electronic states, 2 runs (87 to 91 atoms): 104 to 126 s each on 16 vCPUs (AMD EPYC).", "optB88-vdW single point on a slab in our DFT code, with a search for lower electronic states, 2 runs (87 to 91 atoms): 36 to 39 s each on 16 vCPUs (AMD EPYC).", "RPBE single point on a slab in our DFT code, with a search for lower electronic states, 2 runs (87 to 91 atoms): 31 to 32 s each on 16 vCPUs (AMD EPYC).", "searches for saddles and their ends with a learned potential, and not DFT (91 atoms): 17 s on one shared H100.", "rev-vdW-DF2 force constants of an adsorbate by finite differences in our DFT code (91 atoms): 679 s on 16 vCPUs (Intel Xeon)."]}